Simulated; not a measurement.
{"formula": "Tl4TeCl2", "space_group": "I-42d", "property": "relaxed structure and formation energy", "method": {"name": "r²SCAN+rVV10", "program": "our DFT code", "known_error": "On compounds with a large volume per atom in our tests, it missed measured formation enthalpies by 0.06 eV per atom and volumes by 1.7% on average. Its competing phases and elements may have used any of our builds. Put on one zero, their energies agreed within 0.13 meV per atom in nine of ten, but about one magnetic run in fifty ended in another state."}, "notes": ["A learned potential took the relaxation's first steps, and DFT finished it. No distortion of lower symmetry was looked for, except any that an order of spins or orbitals brings, so the crystal may be unstable against one.", "The values with spin–orbit coupling rest on a further run, with no atom moved. All the others leave it out. In our tests on six compounds, our DFT code and VASP differed by 0.01 eV per atom on average in the coupling's effect on the formation energy.", "The hull is built from a list of measured and predicted phases of these elements, in the same method. Most of those were relaxed by a learned potential and then loosely by DFT, which in a few left the potential's cell as it was.", "Without spin–orbit coupling, which lowers free atoms of Tl, Pb, Bi and Po, the cohesive energy is too high.", "The formation energy is relative to hcp Tl, trigonal Te and Cl₂ molecules.", "Our list of phases has no other structure of this formula, so none was compared.", "Without spin–orbit coupling, the gap in r²SCAN+rVV10 of a halide of Tl or Pb is typically about 10% too narrow.", "With spin–orbit coupling a gap in r²SCAN+rVV10 is usually too narrow, so it needn't be nearer the real one than the gap without."], "structure": {"cell": {"a": 9.509, "c": 9.775}, "sites": [["Tl", "16e", 0.071, 0.1715, 0.31], ["Te", "4a", 0, 0, 0], ["Cl", "8d", 0.3438, 0.25, 0.125]], "relaxed_in": "r²SCAN+rVV10", "before_relaxation": {"source": "a calculated one from the Alexandria database", "space_group": "I-42d", "cell": {"a": 9.781, "c": 9.948}, "sites": [["Tl", "16e", 0.0653, 0.1764, 0.3087], ["Te", "4a", 0, 0, 0], ["Cl", "8d", 0.3421, 0.25, 0.125]]}}, "values": {"formation_energy_eV_per_atom": -0.815, "energy_above_hull_meV_per_atom": 26, "cohesive_energy_eV_per_atom": 2.89, "band_gap_eV": 1.29, "gap_is_direct": false, "least_direct_gap_eV": 1.48, "density_g_per_cm3": 7.63, "volume_Å3_per_atom": 31.57, "magnetic_order": "none", "formation_energy_with_spin_orbit_eV_per_atom": -0.738, "band_gap_with_spin_orbit_eV": 0.99, "least_direct_gap_with_spin_orbit_eV": 1.2, "dimensions_of_bonding": 3, "is_polar": false, "nearest_neighbours_Å": {"Tl–Cl": 3.12, "Tl–Te": 3.25}, "neighbours": {"Tl": "4 Cl at 3.12 to 3.61 Å, 2 Te at 3.25 and 3.51 Å and 2 Tl at 3.53 and 3.63 Å", "Te": "8 Tl (4 at 3.25 and 4 at 3.51 Å)", "Cl": "8 Tl at 3.12 to 3.61 Å"}, "lowest_mixture_of_other_formulas": [{"formula": "TlCl", "space_group": "Pm-3m", "share_of_atoms": 0.571, "formation_energy_eV_per_atom": -1.214, "structure_is_from": "the Materials Project"}, {"formula": "Tl2Te", "space_group": "C2/c", "share_of_atoms": 0.429, "formation_energy_eV_per_atom": -0.342, "structure_is_from": "the Materials Project"}], "energy_above_that_mixture_meV_per_atom": 26}, "notes_on_the_results": {"notes": ["Through its 2 Te and 4 Cl, Tl shares faces with 5 Tl, edges with 6 Tl, and corners with 15 Tl (Tl–Cl/Te–Tl 123 to 175°).", "The relaxed crystal is itself among the listed phases, one from Alexandria.", "No moments survive from a start with parallel spins.", "The band gap is indirect, from a point near k = (0, 0, 0.13) to a point near k = (0.36, 0, 0). At their nearest, the two edges' k-points lie 0.25 Å⁻¹ apart. The least direct gap lies at a point near k = (0.31, 0, 0). Here k is in the reciprocal axes of the conventional cell."]}, "run_times": {"relaxation_and_ground_state": ["The learned potential PET-MAD, first guess at the structure, which DFT may not use (14 atoms): 13 s on 4 vCPUs (AMD EPYC).", "Our DFT code, r²SCAN+rVV10 single point, 2 runs (14 atoms): 11 s (16 k-points) and 23 s (3×3×3 k-mesh, spin-polarised) on 4 vCPUs (Intel Xeon).", "Our DFT code, r²SCAN+rVV10 relaxation, 2 runs (14 atoms): 19 s (3×3×3 k-mesh, 6 steps) and 20 s (5×5×5 k-mesh, 2 steps) on 4 vCPUs.", "Our DFT code, r²SCAN+rVV10 single point with band energies, 3 runs (14 atoms, 3×3×3 k-mesh): from 24 s (bands at 18 k-points) to 46 s (bands at 37 k-points) on 4 vCPUs (Intel Xeon), summing to 95 s.", "Our DFT code, r²SCAN+rVV10+SOC single point with band energies (14 atoms, 16 k-points, bands at 13 k-points): 65 s on 4 vCPUs (Intel Xeon 6975P-C).", "Our DFT code, r²SCAN+rVV10+SOC single point with band energies (14 atoms, 16 k-points, with a search for the band edges over many further k-points): 25 s on 16 vCPUs (AMD EPYC).", "Together these used 23 vCPU-minutes."]}}